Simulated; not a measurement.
{"formula": "Ca3Al2P4", "space_group": "C2/c", "property": "point defect", "of": {"defect": "Mg on Al's site"}, "method": {"name": "r²SCAN supercell at one k-point, searched from several starting structures in PBEsol, corrected for its size, and set against HSE06's band edges", "program": "VASP 6.6.1, with our DFT code for the band edges and the permittivity, and pydefect 0.10.1 for the correction", "known_error": "Twenty-four acceptors' levels were 0.26 eV from measured ones on average, and mostly too deep; formation energies were 0.5 eV off for Schottky and Frenkel pairs, nearly all in halides, and a like calculation of neutral oxygen vacancies was 0.8 eV off."}, "notes": ["Charges from +1 to −1 were calculated, in a supercell of 54 atoms whose images lie 9.8 Å apart. There, at one mean-value k-point, away from Γ, VASP relaxed nine defect structures with PBEsol, and then, with r²SCAN, the best at each charge that the defect held. A relaxation stops, often at its first step in the second functional, once it is predicted to gain under 4 meV more in the first or 8 meV in the second, and that gain is counted. One that runs out of steps may have up to 50 meV left. The size correction (after Kumagai and Oba) uses a static permittivity of 14 to 22 by axis.", "Only the nearest neighbours are listed, so longer bonds may be left out.", "The remaining notes are on the crystal's structure and ground state.", "The gap in r²SCAN is typically 20 to 30% too narrow, by our tests."], "values": {"host_band_gap_eV": 1.93, "stable_charges": [0, -1], "transition_levels": [{"charges": "0/-1", "above_valence_band_eV": 0.02, "below_conduction_band_eV": 1.91, "kind": "shallow acceptor"}], "formation_energy_with_fermi_level_at_valence_band_top_eV": {"+1": 1.66, "0": 1.17, "-1": 1.19}, "formation_energy_with_fermi_level_in_mid_gap_eV": 0.23, "growth_for_these_energies": {"favours_the_defect": "most", "chemical_potentials_from_elements_at_0_K_eV": {"Mg": -1.3, "Al": -1.24}, "in_equilibrium_with": ["solid CaP from the Materials Project", "solid CaMg₂P₂ (structure by analogy)"]}}, "structure": {"cell": {"a": 12.631, "b": 9.821, "c": 6.46, "beta": 90.39}, "sites": [["Ca", "4e", 0, 0.0986, 0.25], ["Ca", "8f", 0.1206, 0.3708, 0.972], ["Al", "8f", 0.2037, 0.124, 0.5892], ["P", "8f", 0.1136, 0.3281, 0.4765], ["P", "8f", 0.1558, 0.0859, 0.9359]], "relaxed_in": "r²SCAN", "starting_structure": "a calculated one from the Materials Project"}, "ground_state": {"method": "r²SCAN", "program": "our DFT code", "energy_above_hull_meV_per_atom": 0, "magnetic_order": "none"}, "notes_on_the_results": {"notes": ["Aligned by the mean electrostatic potential, HSE06's valence-band top lies 0.26 eV below r²SCAN's, and its conduction-band bottom 0.11 eV above r²SCAN's, whose gap is 1.56 eV with the supercell's settings. Unless it is said below, a deep level stays put while those edges move, so its depth changes by that edge's shift.", "The level (0/−1) is shallow: no deeper state of its hole was found by a search that began in PBEsol, and a hydrogen-like model with a calculated band mass of 0.4 free-electron masses binds it by roughly 0.021 eV. No positive state was found to be stable in the gap (though the crossing (+1/−1) lies only 0.23 eV inside the valence band).", "At a charge of −1, it has 4 P at 2.47 to 2.53 Å and 1 Al at 2.94 Å, where Al had 4 P at 2.35 to 2.41 Å and 1 Al at 2.97 Å.", "At a charge of +1 it or the atoms near it can rearrange, but the best such structure that was found misses being stable by 0.48 eV where it comes nearest: it has 4 P at 2.38 to 2.48 Å and 1 Al at 2.69 Å, where Al had 4 P at 2.35 to 2.41 Å, and lies 0.5 Å off the site, and two P have formed a bond of 2.42 Å.", "With the Fermi level less than 0.74 eV below the conduction-band bottom its energy is below zero, so it would form until it had pushed the Fermi level back."]}, "run_times": {"this_property": ["Our DFT code, r²SCAN single point (18 atoms, 24 k-points): 9 s on 4 vCPUs (Intel Xeon Platinum 8375C).", "Our DFT code, HSE06 single point with band energies (18 atoms, 36 k-points, bands at 1 k-point): 3.3 min on 16 vCPUs (AMD EPYC).", "Our DFT code, r²SCAN single point with band energies (18 atoms, 50 k-points, bands at 4 k-points): 17 s on 4 vCPUs (Intel Xeon 6975P-C).", "Our DFT code, r²SCAN DFPT Γ-point phonons, permittivity and Born charges with their ground state (18 atoms, 48 k-points, further k-points of its own for the field's response): 5.5 min on 4 vCPUs (Intel Xeon 6975P-C).", "pydefect, finite-size charge corrections, 8 runs: 2 to 3 s each on 4 vCPUs (AMD EPYC), summing to 23 s.", "Its runs, timed or not, include those on the perfect crystal, and any on an element, but not those behind its hull of competing phases."]}}